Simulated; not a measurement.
{"formula": "ThOs2Ge2", "space_group": "I4/mmm", "property": "relaxed structure and formation energy", "method": {"name": "r²SCAN", "program": "our DFT code", "known_error": "On alloys and other crystals with few anions or none in our tests, it missed measured formation enthalpies by 0.05 eV per atom and volumes by 1.5% on average. Its competing phases and elements may have used one too. Put on one zero, their energies agreed within 0.13 meV per atom in nine of ten, but about one magnetic run in fifty ended in another state."}, "notes": ["A learned potential took the relaxation's first steps, and DFT finished it. No distortion of lower symmetry was looked for, except any that an order of spins or orbitals brings, so the crystal may be unstable against one.", "The values with spin–orbit coupling rest on a further run, with no atom moved. All the others leave it out. In our tests on ThN and ThTe, the coupling raised the formation energy by 0.01 eV per atom in our DFT code, but by 0.06 and 0.03 in VASP.", "The hull is built from a list of measured and predicted phases of these elements, in the same method. Most of those were relaxed by a learned potential and then loosely by DFT, which in a few left the potential's cell as it was.", "In our tests the cohesive energies of 22 transition metals missed by 0.4 eV per atom on average, and a compound carries its elements' errors in proportion.", "In our tests the cohesive energies of Th to Cm missed by up to 1 eV per atom.", "The states at the Fermi level are averaged over about 0.1 eV.", "The formation energy is relative to fcc Th, hcp Os and diamond Ge.", "Our list of phases has no other structure of this formula, so none was compared.", "Thorium has no stable isotope, so this crystal is radioactive."], "values": {"formation_energy_eV_per_atom": -0.491, "energy_above_hull_meV_per_atom": 11, "cohesive_energy_eV_per_atom": 6.48, "band_gap_eV": 0.0, "states_at_fermi_level_per_eV_per_atom": 0.5, "unenhanced_sommerfeld_coefficient_mJ_per_K2_per_mol_of_atoms": 1.18, "density_g_per_cm3": 13.68, "volume_Å3_per_atom": 18.39, "magnetic_order": "none", "formation_energy_with_spin_orbit_eV_per_atom": -0.483, "band_gap_with_spin_orbit_eV": 0.0, "states_at_fermi_level_with_spin_orbit_per_eV_per_atom": 0.51, "dimensions_of_bonding": 3, "is_polar": false, "nearest_neighbours_Å": {"Os–Ge": 2.46, "Th–Os": 3.28}, "neighbours": {"Th": "8 Os at 3.28 Å and 8 Ge at 3.31 Å [2 more Ge at 3.67 Å]", "Os": "4 Ge at 2.46 Å, 4 Os at 3.04 Å and 4 Th at 3.28 Å", "Ge": "4 Os at 2.46 Å, 1 Ge at 2.58 Å and 4 Th at 3.31 Å [1 more Th at 3.67 Å]"}, "lowest_mixture_of_other_formulas": [{"formula": "Th2Os3Ge5", "space_group": "C2/c", "share_of_atoms": 0.5, "formation_energy_eV_per_atom": -0.543, "structure_is_by_analogy": true}, {"formula": "Th4Os7Ge6", "space_group": "Im-3m", "share_of_atoms": 0.425, "formation_energy_eV_per_atom": -0.544, "structure_is_by_analogy": true}, {"formula": "Os", "share_of_atoms": 0.075}], "energy_above_that_mixture_meV_per_atom": 11}, "structure": {"cell": {"a": 4.305, "c": 9.925}, "sites": [["Th", "2a", 0, 0, 0], ["Os", "4d", 0, 0.5, 0.25], ["Ge", "4e", 0, 0, 0.3699]], "relaxed_in": "r²SCAN", "before_relaxation": {"source": "a calculated one from the Materials Project", "space_group": "I4/mmm", "cell": {"a": 4.308, "c": 9.928}, "sites": [["Th", "2a", 0, 0, 0], ["Os", "4d", 0, 0.5, 0.25], ["Ge", "4e", 0, 0, 0.3699]]}}, "measured": ["Measured at an unlisted temperature: a = 4.266 Å and c = 9.954 Å (Shelton et al., Solid State Communications 52, 797, 1984; COD 1539363). The relaxed volume is 1.5% larger. Only the cell is compared, since that entry's coordinates are uncertain."], "notes_on_the_results": {"notes": ["The relaxed crystal is itself among the listed phases, one from the Materials Project, and the Materials Project or the COD lists a sample in its space group.", "No lower state came from starting with parallel or opposed spins."]}, "run_times": {"relaxation_and_ground_state": ["Our DFT code, r²SCAN single point, 11 runs: from 6 s (5 atoms, 400 k-points, light settings) to 23 s (10 atoms, 216 k-points, spin-polarised, light settings) on 4 vCPUs (AMD EPYC), summing to 1.9 min.", "Our DFT code, r²SCAN single point (10 atoms, 256 k-points, spin-polarised, light settings): 13 s on 16 vCPUs (AMD EPYC).", "Our DFT code, r²SCAN relaxation, 2 runs (5 atoms): 11 s (400 k-points, 5 steps) and 14 s (972 k-points, 3 steps) on 4 vCPUs (AMD EPYC).", "Our DFT code, r²SCAN single point with band energies (5 atoms, 512 k-points, bands at 210 k-points): 14 s on 4 vCPUs (AMD EPYC).", "Our DFT code, r²SCAN single point with density of states (5 atoms, 243 k-points, 1,944-point k-mesh for the density of states): 8 s on 4 vCPUs (AMD EPYC).", "Our DFT code, r²SCAN+SOC single point with density of states (5 atoms, 243 k-points, 1,944-point k-mesh for the density of states): 12 s on 16 vCPUs (AMD EPYC).", "Together these used 17 vCPU-minutes."]}}